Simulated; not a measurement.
{"material": "amorphous SiO₂/largely crystalline HfO₂ with an oxide layer of 75% Nb and 25% Ta", "family": "dipole layers between amorphous silica and largely crystalline hafnia", "design": {"dopant": "Ta", "codopant": "Nb", "share": 75}, "added_cations_1e14_per_cm2": {"Nb": 5.44, "Ta": 1.81}, "method": "Learned potentials made this structure. NEP89 quenched the two films, and PET-MAD relaxed them, and then, with every mass set to 25 u, melted the middle of the stack at 5000 K, held it at 3200 K for 4.5 ps, cooled it to 1400 K in 9 ps and then to 100 K, and relaxed it. r²SCAN at 500 eV (PAW, Γ point, dipole correction) then relaxed it for up to 12 steps, towards 0.12 eV/Å. Atoms tagged 0 stayed where the potentials put them, and those tagged 2 moved as one body. The undoped stacks' and crystalline oxides' values were calculated beforehand in the DFT code, with the same PAW files. A threshold shift is the vacuum step of a blank, which is the same stack with a layer of HfO₂, less this stack's.", "check_against_measurements": "This method missed its check: for six elements, differences between mean shifts were 0.32 V off, where 0.25 was allowed and predicting no change gives 0.44. That supports a large change's direction, and not its size. The other quantities are unchecked. No measured shift was compared for Nb.", "limits": "There is no silicon channel, gate metal or fixed charge, and the layer was put at the interface by hand. The potentials have no explicit long-range electrostatics. PET-MAD's energies favour large dipoles more than r²SCAN's do, so it probably exaggerates differences between layers. The slab's free faces can set its gap. The melt's height is fixed by an assumed volume for each oxide, which the added thickness mostly repeats.", "note": "This is one small glass. Its step scatters from glass to glass by 0.6 to 1.2 V, depending on the layer, so only the mean of many is a prediction. A state's shares are as the DFT code divides it among the atoms, and another division would give other shares.", "zero_of_the_shifts": "The blank only adds HfO₂ to HfO₂, which should shift nothing, yet its vacuum step lies 0.26 ± 0.05 V from that of the stack with no layer, for an unknown cause. So the zero of these shifts is unsure by about that much, and those from the blank were mostly more negative than the measured ones.", "threshold_shift_of_all_cells_V": {"mean": -0.292, "standard_error": 0.065, "cells": 128, "mean_from_the_stack_with_no_layer": -0.027}, "r2SCAN": {"vacuum_step_hafnia_less_silica_eV": -1.494, "slab_gap_eV": 3.506, "highest_filled_state_shares": {"Si": 0.02, "O": 0.95, "Hf": 0.01, "Nb": 0.01, "Ta": 0.01}, "lowest_empty_state_shares": {"Si": 0.01, "O": 0.31, "Hf": 0.02, "Nb": 0.65, "Ta": 0.01}, "threshold_shift_V": -0.046, "largest_force_left_eV_per_angstrom": 0.144, "dopants": {"Nb": {"effective_coordination_number": 5.13, "oxygen_bond_angstrom": 1.938, "share_of_its_oxygens_on_Si": 0.35, "share_of_its_oxygens_on_Hf": 0.5}, "Ta": {"effective_coordination_number": 4.69, "oxygen_bond_angstrom": 1.93, "share_of_its_oxygens_on_Si": 0.44, "share_of_its_oxygens_on_Hf": 0.22}}, "Si_O_Si_bridges": 41, "oxygens_on_one_Si": 14, "O_O_bonds": 0}, "structure_from_the_learned_potentials": {"cell_angstrom": [10.5, 10.5, 30.0], "elements": "Si O Si O O O O Si Si Si O Si Si O O O O O Si O O O Si Si O O Si O O Si Si O Si O O O O O Si O O Si O O O O O Si Si O O O O Si Si O O O O O O Si Si O O O O Si O Si O O O Hf Hf O Hf Hf O Hf Hf O O O O O O O O O Hf Hf Hf O O O O O O O Hf Hf Hf Hf O O O O Hf O O O Hf O O Hf O O O O O Hf O O O O O Hf O O O O Hf O Hf Hf Hf Hf O O O O O Hf O Nb O Nb O Ta O O Ta O O O O Nb O O O Nb O O Nb O O O O Nb O O", "tags": "1111100100001101100111010101011000010011100001010010110000011100101110112221112112112111112221111212111212121111121222121121221211121111121112211111111111111111111111111111", "positions_angstrom": [[6.332, 7.09, 9.617], [7.457, 7.294, 13.079], [2.47, 5.6, 11.85], [3.589, 1.885, 12.799], [7.235, 0.482, 9.935], [4.228, 0.771, 6.136], [3.615, 0.023, 8.491], [0.328, 5.269, 9.857], [8.544, 1.323, 6.252], [1.654, 8.799, 6.756], [7.317, 7.693, 6.233], [6.32, 3.353, 6.288], [8.399, 3.729, 11.398], [7.372, 3.304, 10.211], [10.498, 6.438, 8.677], [6.596, 6.141, 10.873], [9.597, 4.498, 10.598], [3.289, 8.769, 6.587], [4.272, 9.977, 7.106], [6.563, 8.593, 10.106], [0.21, 9.631, 12.218], [5.435, 5.585, 13.126], [1.027, 1.058, 5.967], [5.982, 3.165, 9.352], [3.034, 5.487, 8.153], [4.932, 2.443, 10.371], [7.544, 6.204, 6.876], [7.855, 4.736, 12.558], [8.376, 9.32, 8.116], [4.899, 1.675, 11.816], [10.16, 2.149, 13.314], [3.107, 3.1, 7.262], [0.102, 6.146, 7.098], [7.594, 2.522, 5.703], [7.888, 10.376, 5.836], [0.628, 1.723, 12.073], [9.104, 5.886, 6.569], [1.35, 9.315, 8.298], [3.544, 9.271, 14.649], [9.775, 0.249, 10.058], [1.149, 6.06, 11.024], [2.081, 4.222, 7.797], [1.308, 1.248, 7.573], [0.946, 4.78, 6.79], [2.177, 1.953, 5.189], [3.28, 7.754, 15.335], [8.712, 1.345, 7.896], [6.487, 9.959, 10.957], [7.343, 9.203, 6.836], [6.665, 4.953, 6.296], [6.104, 2.226, 12.788], [1.139, 9.95, 5.709], [5.065, 0.119, 11.358], [4.136, 5.615, 9.292], [8.544, 0.18, 9.02], [5.803, 9.532, 7.228], [6.145, 2.661, 7.767], [0.892, 7.412, 6.448], [7.179, 6.339, 8.455], [8.786, 2.488, 12.457], [1.223, 4.041, 9.193], [0.462, 0.355, 11.177], [2.012, 0.276, 8.684], [4.918, 3.121, 5.451], [3.612, 5.312, 10.771], [10.025, 1.533, 5.607], [1.792, 0.514, 10.249], [6.829, 5.975, 12.442], [5.319, 4.584, 9.025], [3.613, 2.255, 5.962], [4.771, 7.09, 9.182], [7.224, 9.73, 12.375], [1.98, 9.618, 22.962], [8.986, 7.947, 24.092], [0.247, 5.51, 22.484], [2.336, 4.201, 18.393], [8.974, 2.587, 21.862], [1.84, 2.297, 17.69], [8.996, 4.521, 22.989], [8.937, 2.259, 17.632], [5.374, 7.95, 20.25], [7.237, 6.702, 24.22], [5.553, 4.879, 18.948], [7.358, 1.088, 21.713], [5.484, 1.554, 23.666], [1.822, 6.873, 18.31], [7.019, 9.002, 20.831], [8.212, 2.758, 15.751], [5.454, 1.613, 20.131], [4.467, 5.796, 16.539], [3.727, 0.219, 23.499], [7.228, 0.218, 23.511], [5.484, 7.955, 24.086], [2.237, 5.181, 15.102], [3.592, 1.116, 21.722], [0.082, 3.551, 14.1], [2.109, 4.224, 12.639], [3.739, 9.141, 24.802], [0.684, 5.963, 20.459], [8.987, 1.551, 23.682], [0.127, 0.186, 19.692], [2.277, 8.579, 17.113], [5.353, 0.416, 17.034], [3.747, 5.513, 22.482], [3.723, 3.626, 21.426], [1.986, 1.555, 23.664], [3.666, 8.984, 20.684], [1.975, 7.048, 22.285], [3.753, 5.556, 18.456], [6.276, 9.151, 16.343], [8.867, 9.689, 19.256], [3.717, 6.336, 20.429], [1.981, 2.617, 21.869], [5.497, 4.527, 22.979], [8.987, 1.678, 19.788], [0.226, 0.217, 23.509], [5.477, 7.047, 22.28], [3.736, 6.7, 24.223], [0.199, 8.716, 20.622], [0.232, 9.137, 24.811], [5.418, 1.91, 15.691], [7.174, 0.368, 19.783], [7.226, 9.14, 24.811], [1.898, 1.637, 19.8], [1.996, 4.525, 22.981], [0.237, 6.696, 24.229], [7.246, 3.606, 21.441], [7.252, 5.511, 22.482], [0.224, 3.541, 21.446], [5.802, 7.204, 14.938], [8.314, 3.944, 18.579], [5.485, 9.62, 22.95], [3.729, 0.442, 19.81], [6.716, 7.581, 18.658], [0.321, 5.366, 18.447], [8.747, 7.936, 20.326], [5.488, 2.649, 21.889], [1.983, 7.95, 24.091], [3.733, 1.348, 17.959], [5.392, 9.925, 18.948], [0.195, 0.954, 21.636], [8.989, 7.044, 22.284], [8.98, 9.614, 22.965], [1.948, 7.751, 20.332], [9.175, 6.527, 18.895], [7.338, 5.481, 18.713], [10.39, 5.794, 16.465], [2.822, 3.111, 14.052], [2.176, 9.667, 13.919], [0.176, 9.364, 14.16], [2.208, 2.351, 15.672], [7.239, 6.271, 20.593], [0.453, 5.457, 14.762], [3.593, 9.975, 16.188], [3.057, 6.588, 12.999], [0.117, 3.484, 17.723], [1.951, 9.569, 18.874], [6.874, 2.064, 14.573], [0.757, 9.022, 16.031], [7.164, 1.118, 17.831], [10.187, 0.809, 14.27], [4.199, 6.045, 14.5], [0.304, 7.104, 13.982], [8.83, 8.902, 14.563], [6.974, 8.871, 14.062], [7.296, 0.365, 14.649], [4.309, 4.005, 14.527], [7.14, 5.964, 16.896], [4.262, 7.657, 18.184], [5.81, 7.376, 16.9], [4.971, 9.429, 13.938], [0.158, 1.02, 17.78]]}, "structure_after_r2SCAN": {"cell_angstrom": [10.5, 10.5, 30.0], "elements": "Si O Si O O O O Si Si Si O Si Si O O O O O Si O O O Si Si O O Si O O Si Si O Si O O O O O Si O O Si O O O O O Si Si O O O O Si Si O O O O O O Si Si O O O O Si O Si O O O Hf Hf O Hf Hf O Hf Hf O O O O O O O O O Hf Hf Hf O O O O O O O Hf Hf Hf Hf O O O O Hf O O O Hf O O Hf O O O O O Hf O O O O O Hf O O O O Hf O Hf Hf Hf Hf O O O O O Hf O Nb O Nb O Ta O O Ta O O O O Nb O O O Nb O O Nb O O O O Nb O O", "tags": "1111100100001101100111010101011000010011100001010010110000011100101110112221112112112111112221111212111212121111121222121121221211121111121112211111111111111111111111111111", "positions_angstrom": [[6.324, 7.041, 9.644], [7.404, 7.303, 12.928], [2.398, 5.647, 11.732], [3.371, 1.806, 12.442], [7.219, 0.465, 9.902], [4.228, 0.771, 6.136], [3.615, 0.023, 8.491], [0.329, 5.282, 9.82], [8.544, 1.323, 6.252], [1.654, 8.799, 6.756], [7.317, 7.693, 6.233], [6.32, 3.353, 6.288], [8.422, 3.714, 11.342], [7.35, 3.315, 10.198], [10.498, 6.438, 8.677], [6.554, 6.031, 10.863], [9.629, 4.485, 10.571], [3.289, 8.769, 6.587], [4.272, 9.977, 7.106], [6.603, 8.53, 10.154], [0.132, 9.568, 12.102], [5.559, 5.292, 13.163], [1.027, 1.058, 5.967], [5.976, 3.173, 9.316], [3.034, 5.487, 8.153], [4.879, 2.403, 10.222], [7.544, 6.204, 6.876], [7.99, 4.746, 12.535], [8.376, 9.32, 8.116], [4.788, 1.617, 11.638], [10.013, 2.017, 13.305], [3.107, 3.1, 7.262], [0.102, 6.146, 7.098], [7.594, 2.522, 5.703], [7.888, 10.376, 5.836], [0.617, 1.663, 12.128], [9.104, 5.886, 6.569], [1.35, 9.315, 8.298], [3.476, 9.173, 14.381], [9.776, 0.307, 10.036], [1.159, 6.207, 10.871], [2.081, 4.222, 7.797], [1.308, 1.248, 7.573], [0.946, 4.78, 6.79], [2.177, 1.953, 5.189], [3.266, 7.674, 15.125], [8.712, 1.345, 7.896], [6.479, 9.942, 10.921], [7.343, 9.203, 6.836], [6.665, 4.953, 6.296], [5.927, 2.202, 12.656], [1.139, 9.95, 5.709], [5.018, 0.065, 11.221], [4.122, 5.575, 9.306], [8.544, 0.18, 9.02], [5.803, 9.532, 7.228], [6.145, 2.661, 7.767], [0.892, 7.412, 6.448], [7.179, 6.339, 8.455], [8.738, 2.426, 12.346], [1.223, 4.039, 9.19], [0.457, 0.334, 11.149], [2.012, 0.276, 8.684], [4.918, 3.121, 5.451], [3.532, 5.124, 10.734], [10.025, 1.533, 5.607], [1.794, 0.522, 10.249], [6.853, 5.897, 12.422], [5.329, 4.596, 8.994], [3.613, 2.255, 5.962], [4.741, 7.063, 9.279], [7.218, 9.835, 12.356], [1.938, 9.483, 22.577], [8.944, 7.811, 23.707], [0.205, 5.375, 22.099], [2.299, 4.094, 18.026], [8.932, 2.455, 21.479], [1.823, 2.189, 17.382], [8.954, 4.385, 22.604], [8.946, 2.108, 17.252], [5.358, 7.801, 19.912], [7.195, 6.566, 23.835], [5.515, 4.767, 18.636], [7.308, 0.976, 21.335], [5.442, 1.419, 23.281], [1.825, 6.784, 17.952], [6.972, 8.899, 20.476], [8.252, 2.664, 15.373], [5.436, 1.516, 19.74], [4.46, 5.628, 16.254], [3.685, 0.084, 23.114], [7.186, 0.083, 23.126], [5.442, 7.82, 23.7], [2.087, 5.369, 15.044], [3.573, 0.992, 21.338], [0.136, 3.351, 14.054], [1.698, 4.458, 12.593], [3.697, 9.006, 24.417], [0.685, 5.83, 20.079], [8.945, 1.415, 23.297], [0.086, 0.053, 19.328], [2.282, 8.505, 16.825], [5.4, 0.415, 16.614], [3.705, 5.378, 22.097], [3.683, 3.502, 21.033], [1.944, 1.419, 23.279], [3.68, 8.858, 20.326], [1.933, 6.912, 21.9], [3.73, 5.412, 18.154], [6.29, 9.019, 16.096], [8.826, 9.561, 18.876], [3.667, 6.205, 20.088], [1.944, 2.485, 21.484], [5.455, 4.392, 22.594], [8.971, 1.54, 19.423], [0.184, 0.081, 23.124], [5.435, 6.911, 21.895], [3.694, 6.564, 23.838], [0.147, 8.568, 20.215], [0.19, 9.001, 24.426], [5.376, 2.342, 15.725], [7.136, 0.25, 19.402], [7.184, 9.004, 24.426], [1.864, 1.543, 19.451], [1.954, 4.389, 22.596], [0.195, 6.56, 23.844], [7.21, 3.488, 21.046], [7.21, 5.376, 22.097], [0.18, 3.409, 21.066], [5.719, 7.152, 14.699], [8.152, 3.72, 18.18], [5.444, 9.484, 22.565], [3.719, 0.332, 19.413], [6.784, 7.496, 18.336], [0.332, 5.265, 18.067], [8.672, 7.809, 19.921], [5.451, 2.517, 21.508], [1.941, 7.815, 23.706], [3.693, 1.274, 17.6], [5.365, 9.867, 18.5], [0.162, 0.814, 21.259], [8.947, 6.908, 21.899], [8.938, 9.479, 22.58], [1.922, 7.642, 19.986], [9.135, 6.304, 18.585], [7.32, 5.309, 18.362], [10.196, 5.665, 16.131], [2.423, 2.911, 13.66], [2.066, 9.566, 13.739], [0.062, 9.202, 14.019], [2.157, 2.174, 15.343], [7.171, 6.152, 20.227], [0.392, 5.43, 14.46], [3.602, 9.92, 15.883], [3.134, 6.596, 12.812], [0.063, 3.374, 17.454], [1.964, 9.487, 18.584], [6.653, 2.203, 14.452], [0.686, 8.9, 15.862], [7.195, 0.998, 17.473], [10.008, 0.668, 14.197], [4.141, 5.913, 14.324], [0.163, 7.148, 13.742], [8.669, 8.935, 14.536], [6.869, 8.835, 13.952], [6.682, 0.418, 14.737], [3.845, 3.939, 14.089], [7.086, 5.813, 16.557], [4.288, 7.506, 17.905], [5.806, 7.27, 16.638], [4.869, 9.3, 13.629], [0.165, 0.891, 17.428]]}, "run_times": ["melt and quench of 2 cells with the learned potential PET-MAD, 64 runs (172 atoms): 2,526 to 6,703 s each on 4 vCPUs (AMD EPYC, Intel Xeon).", "r²SCAN relaxation, 128 runs (172 atoms): 105 to 1,336 s each on 16 vCPUs (AMD EPYC, Intel Xeon).", "HSE06 single point, 4 runs (172 atoms): 536 to 884 s each on 16 vCPUs (AMD EPYC)."]}